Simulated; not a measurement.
{"formula": "TlSrMoF6", "space_group": "P-31c", "property": "effective masses", "method": {"name": "r²SCAN+U without spin–orbit coupling or phonons, as the bare bands' conductivity masses, averaged over each edge's carriers at 300 K", "program": "The DFT code and BoltzTraP2 26.3.1"}, "notes": ["A carrier's mass is the harmonic mean over directions.", "The distance to the next band is the least at one k-point, among the states within 0.1 eV of the edge.", "A density-of-states mass is that of one band with both spins which would hold as many carriers.", "Spin–orbit coupling on its heavy atoms can change the masses markedly.", "The moments are held in their order, which a real crystal may have lost at 300 K. Another order, even of nearly the same energy, can halve or double a heavy mass.", "These masses can depend strongly on the U, and with the same U two codes differed by a quarter in one of our tests. Real carriers in such a crystal may hop as small polarons, which are left out.", "Coordinates of k are in the reciprocal axes of the conventional cell.", "The remaining notes are on the crystal's structure and ground state.", "The gap in r²SCAN+U may be too narrow, but a U on Mo or W can also open a gap in a crystal that is really a metal.", "r²SCAN+U can choose the wrong magnetic order, or give one to a crystal that really has none."], "caution": "Some of these results are doubtful; see the notes after them.", "structure": {"cell": {"a": 6.209, "c": 10.471}, "sites": [["Tl", "2b", 0, 0, 0], ["Sr", "2c", "1/3", "2/3", 0.25], ["Mo", "2d", "2/3", "1/3", 0.25], ["F", "12i", 0.0422, 0.3916, 0.6453]], "relaxed_in": "r²SCAN+U (U = 2.7 eV on Mo)", "starting_structure": "a calculated one from the Alexandria database"}, "values": {"electron_mass_mₑ": 0.81, "electron_masses_by_direction_mₑ": {"in the ab plane": 0.97, "along c": 0.61}, "electron_density_of_states_mass_mₑ": 0.55, "effective_density_of_conduction_states_at_300_K_per_cm3": 1e+19, "conduction_bottom_at": "Γ", "distance_to_the_next_conduction_band_of_its_spin_eV": 0.56, "distance_to_the_conduction_bottom_of_the_other_spin_eV": 0.08, "hole_mass_mₑ": 5.1, "hole_masses_by_direction_mₑ": {"in the ab plane": 5.9, "along c": 4.0}, "hole_density_of_states_mass_mₑ": 3.9, "effective_density_of_valence_states_at_300_K_per_cm3": 1.9e+20, "valence_top_at": "near k = (0.65, −0.33, 0.27)", "distance_to_the_next_valence_band_of_its_spin_eV": 0.02, "distance_to_the_valence_top_of_the_other_spin_eV": 1.51}, "ground_state": {"method": "r²SCAN+U", "program": "dft", "energy_above_hull_meV_per_atom": 66, "magnetic_order": "ferromagnetic", "kind_of_order_is_decided_in_this_method": false}, "notes_on_the_results": {"notes": ["The remaining notes are on the crystal's structure and ground state.", "The magnetic order is undecided, since the lowest states are too close to rank with confidence.", "The gap depends on the order: in r²SCAN+U and on the same k-points, another state, with opposed spins and no net moment, has a gap that is 0.16 eV wider."], "on_the_method": {"known_error": "We have no test on magnets or on bands as narrow as its holes', whose masses depend strongly on the functional and the U, and whose real carriers often hop as small polarons."}}, "run_times": {"this_property": ["r²SCAN+U single point with band energies, 6 runs (18 atoms, 144 k-points, spin-polarised): from 18 s (bands at 1 k-point) to 70 s (bands at 320 k-points) on 16 vCPUs (Intel Xeon), summing to 3.9 min.", "BoltzTraP2, band interpolation and Boltzmann transport (18 atoms, 9 bands, 343 irreducible k-points): 5 s on 4 vCPUs (AMD EPYC).", "Together these used 63 vCPU-minutes."]}}